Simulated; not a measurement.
{"formula": "BaSrCu2As4", "space_group": "Amm2", "property": "Bader charges", "method": {"name": "r²SCAN, with Bader's analysis of the density", "program": "our DFT code", "known_error": "In our tests on over 100 crystals, our DFT code's and VASP's mean charges of an element differed by 0.01 e in the median, and by about 0.3 e at most, in perchlorates, where our DFT code's match a calculation with all the electrons."}, "notes": ["Sites are numbered by element in the order of the structure's list, and are given only where an element's atoms differ by 0.05 e or more.", "A Bader charge is not an oxidation state: in a salt it's usually smaller, and in an alloy it also counts how the atoms share the space.", "Our own script averages the atoms' charges, and gives any maximum of the density on a bond between two like atoms of a non-metal or metalloid to those atoms.", "Electrons between the atoms, as in an electride, count as an atom's unless the density has a maximum there."], "structure": {"cell": {"a": 4.571, "b": 4.572, "c": 16.867}, "sites": [["Ba", "2a", 0, 0, 0], ["Sr", "2b", 0.5, 0, 0.2107], ["Cu", "2a", 0, 0, 0.788], ["Cu", "2b", 0.5, 0, 0.4179], ["As", "2a", 0, 0, 0.3528], ["As", "2a", 0, 0, 0.643], ["As", "2b", 0.5, 0, 0.5711], ["As", "2b", 0.5, 0, 0.8517]], "relaxed_in": "r²SCAN", "starting_structure": "a calculated one from the Open Quantum Materials Database"}, "values": {"mean_charges_e": {"Ba": 1.29, "Sr": 1.45, "Cu": 0.1, "As": -0.74}, "charges_of_unlike_sites_e": {"As1": -0.65, "As2": -0.81, "As3": -0.83, "As4": -0.65}, "mean_basin_volumes_Å3": {"Ba": 25.1, "Sr": 19.1, "Cu": 14.6, "As": 25.7}}, "ground_state": {"method": "r²SCAN", "program": "our DFT code", "energy_above_hull_meV_per_atom": 34, "magnetic_order": "none"}, "run_times": {"this_property": ["Our DFT code, r²SCAN single point with Bader charges (8 atoms, 540 k-points): 73 s on 4 vCPUs (AMD EPYC)."]}}